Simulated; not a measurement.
{"property": "capture of carriers at a defect's level", "host": "monoclinic HfO₂", "formula": "HfO2", "space_group": "P2_1/c", "defect": "Ta on a site of Hf next to an interstitial H", "symbol": "Ta_Hf–H_i", "level": "(-1/-2)", "method": "Every value is calculated by DFT, and not measured, in our plane-wave PAW DFT code. Each is under its method's name: the screened hybrid HSE06; DD-r²SCAN, which is r²SCAN with a share of 1/ε∞ = 0.22 of unscreened exact exchange; the middle-range hybrid HISS; or plain r²SCAN, whose gap is too narrow. The cell has 144 sites, on r²SCAN's lattice, with one mean-value k-point and smooth cutoffs centred on 510 eV (HSE06 and HISS) and 540 eV (DD-r²SCAN and r²SCAN). Each charge's start came from a search of many sites, shapes and spins in r²SCAN and HSE06, on an earlier build. HSE06 relaxed those starts. To find two states that a downhill path joins, one charge's structure is then given the other charge and relaxed. Each method relaxed both states at those spins, and followed each along the line through the minima, with closed shells kept unpolarised. Lower electronic states were searched for at both minima's structures, and not at the other points. The points take a looser SCF tolerance than the default, which moved a test's energy by under 0.2 meV. Where the carrier leaves its orbital on the defect, the difference of the two curves is extended as a straight line. Levels have Kumagai and Oba's correction (Phys. Rev. B 89, 195205), and count from that method's own band edges. The ions beyond the cell are added, as a second vibration that a point charge displaces, to the relaxation energies, Huang–Rhys factors, light, barriers and cross-sections. Cross-sections follow Alkauskas, Yan and Van de Walle (Phys. Rev. B 90, 075202), on each method's anharmonic curves. All take HSE06's electron–phonon coupling with the bands within 26 meV of the edge, uncorrected for the cell's charge, and a point charge's Sommerfeld factor at HSE06's harmonic mean mass. That analysis is by our own code. There is no spin–orbit coupling, dispersion term, vibrational entropy or narrowing of the gap by vibrations.", "lab_check": {"result": "This kind missed most of the marks that were set before it was compared with measurements. Only its levels passed. The figures are HSE06's, mostly for Si, Ge and GaN, and no gate oxide or silicon nitride was checked.", "levels": "Passed in HSE06 and DD-r²SCAN, and missed in the other two. 55 of 57 were found, and missed by 0.13 eV on average (10% of the gap), and by up to 0.67. DD-r²SCAN's missed by 0.13, HISS's by 0.18 and r²SCAN's by 0.28. Differences within a host missed by 0.14 eV, which is 90% of their mean size, though those over 0.2 eV had the right sign in 93% of pairs. The only three in oxides (Ga₂O₃ and ZnO) were all about 0.4 eV too shallow (34 to 71% of their depth). HSE06's gaps of GaN and AlN are 8% too narrow, and the other hybrids' 5 to 16% too wide. Oxides' gaps may be further off.", "relaxation_energies": "Missed. 20 were too large by 0.17 eV on average (53% of the measured mean), as an offset and not a factor, and the other hybrids' were larger still. In GaN about 0.07 eV of that comes from how the measured ones are defined. Changes within a host were good to 28%, and those over 0.1 eV had the right sign in 96% of pairs. Ten phonon energies were 37% too low, largely as they leave out the ions beyond the cell.", "light": "Missed. All 16 energies were too low, by 0.45 eV on average (17%; DD-r²SCAN's missed by 12% and HISS's by 11%) and by up to 1.3 in ZnO, though changes over 0.2 eV within a host all had the right sign. Ten widths in GaN were within 11% on average, but their order was unreliable.", "cross_sections": "Missed badly. 30 of 44 got a value. The 16 that release under three times their relaxation energy were off by a median factor of 10, and by up to 10⁵. The other 14 were off by a median factor of about 6,000, and by up to 10¹⁰ or more, nearly all too low, as were all 7 at attractive centres.", "barriers": "Missed. The cross-sections' own had a value for only 11, which missed by 0.02 eV on average, or as much as their size. Of the 16 classical barriers on the curves, 8 were under 0.1 eV, and the rest were 0.12 to 2.3 eV. So a high barrier or a small cross-section here doesn't show that the real capture is slow."}, "known_error": "A random sample, of 69 levels of 25 defects, was repeated in HSE06 in a cell about twice as large, at one k-point. In gaps over 2 eV the levels moved by 0.3% of the gap on average, the relaxation energies by 1.5% of their mean and the barriers by 5% of theirs. In narrower gaps those were 1.3%, 7% and 27%, the last mostly in a few cases. Cross-sections typically moved under twofold, but at worst by over 10⁵ (in Ge). By the later, fuller set of those repeats, about one in nine distances between the minima, and one in seven Huang–Rhys factors, moved by 10% or more. Searching 26 crossings in all coordinates changed their barriers by about 20% of their mean, and lowered 5 by over 0.1 eV. In a small cell, VASP's HSE06 repeated 172 sums of the two relaxation energies to 0.3% of their mean in the wider gaps, and to 0.5% in the narrower. In one more it ended in another electronic state, and was 55% higher. A barrier that rests on an extended curve is rough. Searching 61 defects again, with three times the random moves, found a lower state at 7 of their 183 stable charges (4%).", "definitions": "Q is the mass-weighted distance along the straight line from the higher charge's minimum (x = 0) to the lower's (x = 1). A charge's relaxation energy is its energy at the other's structure above its own minimum. Its phonon energy is from the cell's curvature along Q about that minimum, and its Huang–Rhys factor counts the phonons in its relaxation. A barrier on the curves is the least classical energy at which the two states meet, with the carrier at its band's edge. Tunnelling or a crossing off the line can make a real activation energy far lower, and a repulsive centre's field adds to it. Marcus's is (released − λ)²/4λ, for the mean relaxation energy λ, where the two are within twofold. A capture is inverted if it releases more than the final charge's relaxation energy. Light's energies are vertical ones, between the level and that band's edge. They're given where they lie in the gap and both charges keep the carrier on the defect, and don't show that it glows. A width is at half height, for a Gaussian. It takes one vibration along the line for all those in the cell, and so is narrower than they would give wherever soft and stiff ones both take part. A cross-section is for direct capture by many phonons alone, into one final structure, and is the coefficient over √(3kT/m), with the density-of-states mass. It leaves out capture through excited or hydrogen-like states, other vibrations, Auger capture and light, so a real one can be far larger. The carrier is taken to be in its band, though many oxides trap holes by themselves. A host's atom between the sites, with an empty site beside it, has sometimes just swung aside by about 1 Å, with its bonds whole. A small v is a vacancy.", "notes_with_values_in_HSE06_unless_they_name_another_method": ["In this host HSE06 traps a hole with no defect, about 0.11 eV from its band's edge. So a defect binds one only by as much as its level is deeper than that.", "Some of these results are doubtful; see the notes after them."], "band_gap_eV": {"HSE06": 5.72, "DD-r²SCAN": 6.58, "HISS": 6.58, "r²SCAN": 4.59}, "level_above_valence_band_eV": {"HSE06": 5.31, "DD-r²SCAN": 5.72, "HISS": 5.97, "r²SCAN": 4.46}, "distance_between_the_minima_u½Å": {"HSE06": 1.82, "DD-r²SCAN": 1.79, "HISS": 1.72, "r²SCAN": 1.81}, "longest_move_of_an_atom_Å": {"HSE06": 0.15, "DD-r²SCAN": 0.15, "HISS": 0.15, "r²SCAN": 0.14}, "part_of_each_relaxation_energy_from_ions_beyond_the_cell_eV": 0.28, "states": [{"charge": -1, "net_spin_μB": 1, "structure_in_HSE06": "One Ta lies on a 7-fold site of Hf, with 7 O at 1.99 to 2.26 Å. One H lies between the sites, with 2 Hf at 1.99 to 2.00 Å and 4 O at 2.17 to 2.24 Å. Those two atoms are 3.21 Å apart.", "relaxation_energy_eV": {"HSE06": 0.88, "DD-r²SCAN": 0.94, "HISS": 0.97, "r²SCAN": 0.77}, "phonon_energy_meV": {"HSE06": 39, "DD-r²SCAN": 42, "HISS": 45, "r²SCAN": 36}, "Huang_Rhys_factor": {"HSE06": 19.0, "DD-r²SCAN": 19.0, "HISS": 19.0, "r²SCAN": 17.0}}, {"charge": -2, "net_spin_μB": 2, "structure_in_HSE06": "One Ta lies on a 7-fold site of Hf, with 7 O at 2.08 to 2.26 Å. One H lies between the sites, with 2 Hf at 1.99 to 2.02 Å and 4 O at 2.16 to 2.26 Å. Those two atoms are 3.17 Å apart.", "relaxation_is_a_rough_one_from_an_extended_curve_in": "r²SCAN", "relaxation_energy_eV": {"HSE06": 0.78, "DD-r²SCAN": 0.86, "HISS": 0.91, "r²SCAN": 0.68}, "phonon_energy_meV": {"HSE06": 36, "DD-r²SCAN": 39, "HISS": 42, "r²SCAN": 32}, "Huang_Rhys_factor": {"HSE06": 17.0, "DD-r²SCAN": 18.0, "HISS": 18.0, "r²SCAN": 16.0}}], "electron_capture": {"reaction": "Ta_Hf–H_i(-1) + e⁻ → Ta_Hf–H_i(-2)", "centre": "repulsive", "energy_released_eV": {"HSE06": 0.41, "DD-r²SCAN": 0.86, "HISS": 0.6, "r²SCAN": 0.13}, "barrier_rests_on_an_extended_curve_in": "r²SCAN", "barrier_on_the_curves_eV": {"HSE06": 0.05, "DD-r²SCAN": 0.0, "HISS": 0.03}, "Marcus's_barrier_eV": {"HSE06": 0.05, "DD-r²SCAN": 0.0, "HISS": 0.03, "r²SCAN": 0.12}, "absorbed_light_that_frees_the_carrier_eV": {"HSE06": 1.28, "DD-r²SCAN": 1.8, "HISS": 1.58, "r²SCAN": 0.9}, "direct_multiphonon_cross_section_at_300_K_cm²": {"HSE06": 7e-17, "DD-r²SCAN": 4.1e-16, "HISS": 1.3e-16, "r²SCAN": 4.7e-18}, "its_range_among_the_hybrids_in_decades": 0.8, "in_HSE06": {"coupling_eV_per_u½Å": 0.07, "coupling_taken_at": "Ta_Hf–H_i(-2)", "Sommerfeld_factor_at_300_K": 0.009, "coefficient_at_300_K_cm³_per_s": 6.6e-10, "cross_section_cm²": {"150 K": 1.4e-17, "450 K": 1.5e-16}, "its_activation_energy_near_300_K_eV": 0.05}}, "hole_capture": {"reaction": "Ta_Hf–H_i(-2) + h⁺ → Ta_Hf–H_i(-1)", "centre": "attractive", "energy_released_eV": {"HSE06": 5.31, "DD-r²SCAN": 5.72, "HISS": 5.97, "r²SCAN": 4.46}, "barrier_rests_on_an_extended_curve_in": "HSE06, DD-r²SCAN, HISS and r²SCAN", "barrier_on_the_curves_eV": {"HSE06": "over 2.5", "DD-r²SCAN": "over 2.5", "HISS": "over 2.5", "r²SCAN": "over 2.5"}, "Marcus's_barrier_eV": {"HSE06": "over 2.5", "DD-r²SCAN": "over 2.5", "HISS": "over 2.5", "r²SCAN": "over 2.5"}, "emitted_light_eV": {"HSE06": 4.44, "DD-r²SCAN": 4.78, "HISS": 5.0, "r²SCAN": 3.69}, "its_width_at_0_K_eV": {"HSE06": 0.51, "DD-r²SCAN": 0.53, "HISS": 0.55, "r²SCAN": 0.48}, "doubts_on_the_cross_section": "In HSE06 the capture releases over three times its relaxation energy, where one vibration gives far too little, and other routes usually take over. An attractive centre often captures much faster through its hydrogen-like states.", "direct_multiphonon_cross_section_at_300_K_cm²": {"HSE06": "under 1e-24", "DD-r²SCAN": "under 1e-24", "HISS": "under 1e-24", "r²SCAN": "under 1e-24"}, "in_HSE06": {"coupling_eV_per_u½Å": 0.015, "coupling_taken_at": "Ta_Hf–H_i(-1)", "Sommerfeld_factor_at_300_K": 30.0}}, "agreement_between_methods": {"the_level_lies": {"in the gap's upper half": "HSE06, DD-r²SCAN, HISS and r²SCAN"}, "the_lower_barrier_on_the_curves_is": {"the electron's": "HSE06, DD-r²SCAN, HISS and r²SCAN"}, "the_electron's_capture_is": {"not inverted": "HSE06, DD-r²SCAN, HISS and r²SCAN"}, "the_hole's_capture_is": {"inverted": "HSE06, DD-r²SCAN, HISS and r²SCAN"}, "range_of_λ_among_the_hybrids_as_percent_of_its_mean": 13}, "atoms_in_HSE06": {"orbital_that_takes_the_carrier": "By Löwdin's projections at x = 0.5 and one k-point, which can make like atoms differ, it has 65% on Ta1 (mostly d), and 3% on the half of the atoms that is furthest from the defect.", "bonds_and_near_distances_that_change_most_Å_from_-1_to_-2": ["O2–Ta1 2.004 → 2.100", "O1–Ta1 1.988 → 2.082", "O4–Ta1 2.115 → 2.203", "Hf3–O4 2.222 → 2.142", "Hf3–H1 2.521 → 2.446", "O2–Hf4 2.063 → 1.998"], "columns": "atom | place at x = 0, in Å from the defect's middle | move to x = 1, in Å | moments at x = 0 and 1, in μB | Bader charges likewise", "nearest_atoms": ["H1 | 0.20 0.04 -1.59 | 0.05 -0.01 0.03 | 0.00 0.00 | -0.53 -0.53", "Ta1 | -0.20 -0.04 1.59 | 0.07 0.00 0.00 | 0.72 1.33 | 2.67 2.25", "O1 | -1.79 -1.19 1.31 | -0.07 0.04 0.01 | 0.01 0.03 | -1.34 -1.35", "Hf1 | 0.25 1.97 -1.10 | 0.01 -0.01 0.01 | 0.01 0.03 | 2.70 2.69", "Hf2 | 0.70 -0.05 -3.52 | 0.01 0.00 0.00 | 0.00 0.00 | 2.70 2.70", "O2 | -1.32 1.43 2.37 | -0.05 0.02 0.04 | 0.02 0.05 | -1.33 -1.34", "O3 | -1.13 0.82 -0.07 | 0.01 0.01 -0.01 | 0.02 0.03 | -1.33 -1.34", "O4 | 1.36 1.01 0.61 | 0.13 0.03 -0.08 | 0.02 0.05 | -1.40 -1.41", "O5 | 0.47 -1.55 3.00 | 0.02 -0.03 0.04 | 0.03 0.05 | -1.40 -1.41", "O6 | 2.06 1.06 -2.03 | 0.01 -0.02 -0.04 | 0.00 0.00 | -1.40 -1.40", "O7 | 1.45 -1.61 -2.24 | -0.01 -0.01 -0.02 | 0.00 0.00 | -1.40 -1.40", "O8 | -0.39 1.62 -3.07 | -0.01 -0.02 0.02 | 0.00 0.00 | -1.35 -1.35", "O9 | 1.00 0.98 3.20 | 0.03 0.02 0.03 | 0.02 0.04 | -1.40 -1.42", "O10 | 0.91 -1.61 0.39 | 0.02 -0.03 -0.01 | 0.02 0.04 | -1.40 -1.41", "Hf3 | 2.46 -0.48 -0.62 | -0.01 0.00 -0.01 | 0.01 0.03 | 2.76 2.75", "Hf4 | -3.03 2.52 2.02 | 0.02 -0.01 0.02 | 0.01 0.03 | 2.77 2.75"]}, "curves_in_HSE06": {"columns": "x | Q in u½Å | the cell's energy in eV above its own minimum, of Ta_Hf–H_i(-1) | of Ta_Hf–H_i(-2). Brackets mark a point that the curve leaves out, as one charge's electrons are changing their state there or before it, and a dash one that wasn't obtained.", "points": ["-2.03 | -3.71 | 2.472 | –", "-1.49 | -2.71 | 1.397 | –", "-0.98 | -1.79 | 0.604 | –", "-0.48 | -0.88 | 0.143 | (0.836)", "0.00 | 0.00 | 0.000 | 0.493", "0.25 | 0.46 | 0.038 | 0.286", "0.50 | 0.91 | 0.151 | 0.130", "0.75 | 1.37 | 0.337 | 0.033", "1.00 | 1.82 | 0.595 | 0.000", "1.52 | 2.77 | (1.274) | 0.143", "2.06 | 3.76 | – | 0.600", "2.62 | 4.78 | – | 1.397", "3.21 | 5.86 | – | 2.596"]}, "host_crystal": {"primitive_cell_Å": ["5.1136 0.0000 -0.0068", "0.0000 5.1816 0.0000", "-0.8647 0.0000 5.2237"], "supercell_matrix": [[-1, 2, -1], [1, 2, 1], [2, -1, -1]], "nearest_image_Å": 12.4, "means_over_directions_in_r²SCAN": {"optical_permittivity": 4.55, "static_permittivity": 17.6, "mean_longitudinal_optical_phonon_meV": 83}, "masses_of_one_band_and_valley_in_HSE06": {"electron": {"density_of_states": 1.6, "harmonic_mean": 1.3}, "hole": {"density_of_states": 3.1, "harmonic_mean": 2.7}}}, "notes_on_the_results": {"notes_with_values_in_HSE06_unless_they_name_another_method": ["This Ta_Hf–H_i(-1) lies 0.21 eV above the lowest that was found at that charge, and so is metastable. The level between the two charges' lowest states is at 5.52 eV from the valence band's edge.", "In the search for starts this pair at -2 lay above its separated parts at every Fermi level, so there it isn't bound, and would last only while they can't move."]}, "run_times": ["HSE06 relaxation and search for lower electronic states in our DFT code, 4 runs (145 atoms): 33 to 66 s each on one H100.", "HSE06 in our DFT code: both charges' relaxations, the points of both curves, and the searches for lower electronic states (145 atoms): 343 s on one H100.", "HSE06 relaxation of the perfect supercell, and band edges in the primitive cell, in our DFT code (144 atoms): 19 s on one H200.", "HSE06 electron–phonon couplings with the band edges in our DFT code (145 atoms): 240 s on one H100.", "DD-r²SCAN in our DFT code: both charges' relaxations, the points of both curves, and the searches for lower electronic states (145 atoms): 461 s on one H100.", "DD-r²SCAN relaxation of the perfect supercell, and band edges in the primitive cell, in our DFT code (144 atoms): 17 s on one H200.", "HISS in our DFT code: both charges' relaxations, the points of both curves, and the searches for lower electronic states (145 atoms): 405 s on one H100.", "HISS relaxation of the perfect supercell, and band edges in the primitive cell, in our DFT code (144 atoms): 49 s on one H200.", "r²SCAN in our DFT code: both charges' relaxations, the points of both curves, and the searches for lower electronic states (145 atoms): 1,815 s on 32 vCPUs (AMD EPYC 9755).", "r²SCAN relaxation of the perfect supercell, and band edges in the primitive cell, in our DFT code (144 atoms): 20 s on 32 vCPUs (AMD EPYC)."]}